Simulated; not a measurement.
{"formula": "Cu3SnSeS3", "space_group": "Cm", "property": "optical response and colour of a metal", "method": {"name": "r²SCAN", "program": "dft", "known_error": "In our tests on 21 metals, its reflectance near 633 nm missed the measured one by 4 percentage points in the median, but by 19 to 28 in copper, TiN and AuAl₂, and in an earlier test by 38 in VN."}, "notes": ["The spectrum is that of independent particles, without local fields or spin–orbit coupling. The free electrons' damping isn't calculated, but taken as 0.1 eV. The transitions between bands are smeared by 0.1 eV, and their lifetimes, which would smooth peaks and dips, are left out.", "A reflectance is a flat surface's at normal incidence, and the colour is that of its mirror reflection in daylight. They and ε are means over polarisations. The film is free-standing and has that mean ε, and the sunlight is AM1.5G. The sphere is far smaller than the wavelength, and a value for a range is a mean over photon energy.", "r²SCAN puts the filled d bands of Cu too high, so any transitions from them begin too low, in a true metal by some tenths of an eV.", "The lowest plasmon is taken as the first energy at which ε₁ rises through zero with an ε₂ under 2, or under 5 if that zero is sharp. The strongest peak of energy loss can lie far higher."], "structure": {"cell": {"a": 7.667, "b": 7.62, "c": 6.67, "beta": 125.04}, "sites": [["Cu", "2a", 0, 0, 0], ["Cu", "4b", -0.0004, 0.2628, 0.5228], ["Sn", "2a", 0.4893, 0, 0.0095], ["Se", "2a", 0.8959, 0, 0.279], ["S", "2a", 0.3612, 0, 0.2718], ["S", "4b", 0.3633, 0.262, 0.7484]], "relaxed_in": "r²SCAN", "starting_structure": "a calculated one from the Open Quantum Materials Database"}, "values": {"unscreened_plasma_energy_of_free_electrons_eV": 2.9, "least_unscreened_plasma_energy_over_polarisations_eV": 2.83, "polarisation_of_plasmon_and_onset": "none, as they are those of the mean ε", "lowest_plasmon_eV": 1.24, "interband_onset_eV": null, "width_of_clear_window_above_plasmon_eV": 0.0, "reflectance_percent": {"450 nm": 22, "550 nm": 22, "633 nm": 23, "650 nm": 23}, "permittivity_at_633_nm": {"ε1": 5.1, "ε2": 4.5}, "interband_ε2": {"0.5 eV": 21, "0.75 eV": 5.9, "1 eV": 2.7, "1.25 eV": 1.1, "1.5 eV": 1.3, "2 eV": 4.3, "3 eV": 4.0, "5 eV": 7.8}, "colour_CIELAB": {"L*": 54, "a*": 2, "b*": 1, "C*": 2}, "sunlight_absorbed_by_an_opaque_piece_percent": 69, "daylight_through_a_10_nm_film_percent": 64, "width_of_hyperbolic_range_eV": 0.0, "absorption_of_a_small_sphere_in_water_um2_per_um3": {"400 to 700 nm": 11, "700 to 1350 nm": 14}, "mean_interband_ε2_from_800_to_2500_nm": 4.8}, "ground_state": {"method": "r²SCAN", "program": "dft", "energy_above_hull_meV_per_atom": 3, "magnetic_order": "none"}, "notes_on_the_results": {"notes": ["The free electrons' plasma energy is 2.90 eV (3.0 along b, 2.9 at 6° from c and 2.8 nearly perpendicular to the bc plane). With the transitions between bands, the lowest plasmon lies at 1.24 eV, where the mean ε₁ rises through zero and ε₂, with the free electrons' part, is 1.6.", "Up to 8 eV, the mean ε₂ of the transitions between bands has local peaks of 4.4 at 2.0 eV, 7.9 at 5.1 eV and 8.3 at 7.4 eV. It is already over 1 at 0.3 eV, the lowest energy that is looked at, so no onset is given. It is over 1 at the plasmon, so no clear window, in which it would stay under 1, opens there.", "At 633 nm, depending on the polarisation, the reflectance runs from 22 to 24%, a contrast of 2 points.", "Between 0.5 and 5 eV, a small sphere of it in water absorbs with its most prominent peak at 1.08 eV, where its cross-section for each volume is 37 μm² per μm³ and ε is −2.3 + 2.3i for the polarisation that absorbs most. The sphere's plasmon needs ε₁ near −3.5 and a small ε₂.", "From 7.58 eV to 7.74 eV, ε₁ is negative for one polarisation and positive for another, and that is the widest of several such stretches. But to count as hyperbolic it has to be larger in size than ε₂ in both, and no such range is 0.05 eV wide. Within that stretch it comes nearest at 7.64 eV, where ε is −0.64 + 8.9i nearly perpendicular to the bc plane and 0.69 + 8.7i along b."]}, "run_times": {"this_property": ["r²SCAN single point with independent-particle optics (8 atoms, 384 k-points, 192-point k-mesh for the optics, 100 bands, k·p interpolation between the k-points): 2.5 min on 4 vCPUs (AMD EPYC)."]}}